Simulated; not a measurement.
{"formula": "Ag2NiCr2S6", "space_group": "C2/m", "property": "effective masses", "method": {"name": "r²SCAN without spin–orbit coupling or phonons, as the bare bands' conductivity masses, averaged over each edge's carriers at 300 K", "program": "The DFT code and BoltzTraP2 26.3.1", "known_error": "We have no test on magnets, whose masses depend strongly on the functional."}, "notes": ["A carrier's mass is the harmonic mean over directions.", "The distance to the next band is the least at one k-point, among the states within 0.1 eV of the edge.", "The moments are held in their order, which a real crystal may have lost at 300 K. Another order, even of nearly the same energy, can halve or double a heavy mass.", "The remaining notes are on the crystal's structure and ground state.", "r²SCAN can choose the wrong magnetic order, or give one to a crystal that really has none."], "caution": "Some of these results are doubtful; see the notes after them.", "structure": {"cell": {"a": 5.995, "b": 10.191, "c": 7.076, "beta": 95.77}, "sites": [["Ag", "4g", 0, 0.1499, 0], ["Ni", "2c", 0, 0, 0.5], ["Cr", "4h", 0, 0.3432, 0.5], ["S", "4i", 0.3356, 0, 0.6894], ["S", "8j", 0.1386, 0.1619, 0.3258]], "relaxed_in": "r²SCAN", "starting_structure": "a calculated one from the Alexandria database"}, "values": {"electron_mass_mₑ": 1.5, "electron_masses_by_direction_mₑ": {"at 9° from c": 0.98, "at 9° from the normal to the bc plane": 1.4, "along b": 3.5}, "electron_density_of_states_mass_mₑ": 3.0, "effective_density_of_conduction_states_at_300_K_per_cm3": 1.3e+20, "distance_to_the_next_conduction_band_of_its_spin_eV": 0.02, "hole_mass_mₑ": 1.5, "hole_masses_by_direction_mₑ": {"along b": 0.85, "at 8° from the normal to the bc plane": 2.0, "at 8° from c": 3.3}, "hole_density_of_states_mass_mₑ": 1.8, "effective_density_of_valence_states_at_300_K_per_cm3": 5.9e+19, "distance_to_the_next_valence_band_of_its_spin_eV": 0.04}, "ground_state": {"method": "r²SCAN", "program": "dft", "energy_above_hull_meV_per_atom": 65, "magnetic_order": "antiferromagnetic"}, "notes_on_the_results": {"notes": ["The gap of these bands, 0.58 eV, is well under HSE06's, 1.13, but HSE06 can overstate the gaps of such compounds, so either may be the nearer.", "The real crystal may be a metal, without these band edges.", "The magnetic cell is twice as large as the crystal's primitive cell. That folds the bands, so the next band can be the same one, brought from another wavevector.", "The remaining notes are on the crystal's structure and ground state.", "Without a U, the gap in r²SCAN of a compound with moments on an open d shell can be several times too narrow."]}, "run_times": {"this_property": ["r²SCAN single point with band energies, 7 runs (22 atoms, 96 k-points, spin-polarised): from 20 s (bands at 1 k-point) to 2.6 min (bands at 320 k-points) on 16 vCPUs (AMD EPYC), summing to 9.9 min.", "BoltzTraP2, band interpolation and Boltzmann transport (22 atoms, 12 bands, 539 irreducible k-points): 18 s on 4 vCPUs (AMD EPYC).", "Together these used 2.7 vCPU-hours."]}}